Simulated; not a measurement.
{"formula": "RbMg(CO3)F", "space_group": "P-62m", "property": "effective masses", "method": {"name": "r²SCAN without spin–orbit coupling or phonons, as the bare bands' conductivity masses, averaged over each edge's carriers at 300 K", "program": "The DFT code and BoltzTraP2 26.3.1", "known_error": "We have no test on bands as narrow as its holes', whose masses depend strongly on the functional, and whose real carriers often hop as small polarons, while in our tests the electrons' masses of 12 semiconductors were 8% off HSE06's."}, "notes": ["A carrier's mass is the harmonic mean over directions.", "The distance to the next band is the least at one k-point, among the states within 0.1 eV of the edge.", "Values are capped at 50 mₑ. A heavier mass is only rough, and the interpolation's noise can make it far too light.", "The remaining notes are on the crystal's structure and ground state.", "The gap in r²SCAN is typically 20 to 30% too narrow, by our tests."], "values": {"electron_mass_mₑ": 0.57, "electron_masses_by_direction_mₑ": {"in the ab plane": 0.59, "along c": 0.53}, "electron_density_of_states_mass_mₑ": 0.56, "effective_density_of_conduction_states_at_300_K_per_cm3": 1.1e+19, "conduction_bottom_at": "Γ", "distance_to_the_next_conduction_band_eV": 0.75, "hole_mass_mₑ": 3.4, "hole_masses_by_direction_mₑ": {"in the ab plane": 2.3, "along c": "over 50"}, "hole_density_of_states_mass_mₑ": 6.3, "effective_density_of_valence_states_at_300_K_per_cm3": 4e+20, "valence_top_at": "A", "distance_to_the_next_valence_band_eV": 0.26}, "structure": {"cell": {"a": 9.017, "c": 3.934}, "sites": [["Rb", "3f", 0.3846, 0, 0], ["Mg", "3g", 0.7211, 0, 0.5], ["C", "1b", 0, 0, 0.5], ["C", "2d", "1/3", "2/3", 0.5], ["O", "3g", 0.1425, 0, 0.5], ["O", "6k", 0.2012, 0.6849, 0.5], ["F", "3f", 0.7233, 0, 0]], "relaxed_in": "r²SCAN", "starting_structure": "a measured one from the Crystallography Open Database"}, "ground_state": {"method": "r²SCAN", "program": "dft", "energy_above_hull_meV_per_atom": 0, "magnetic_order": "none"}, "notes_on_the_results": {"notes": ["Holes, whose edge lies at A: 2.27 mₑ in the ab plane and 410 along c, with a harmonic mean of 3.39. Their density-of-states mass, with all bands and valleys, is 6.34 mₑ. At the edge's own wavevector, the next band lies 0.54 eV lower. Among the states within 0.1 eV of the edge, that vertical distance falls to about 0.26 eV."]}, "run_times": {"this_property": ["r²SCAN single point with band energies (21 atoms, 54 k-points, bands at 30 k-points): 25 s on 4 vCPUs (AMD EPYC).", "r²SCAN single point with band energies, 4 runs (21 atoms, 54 k-points): from 9 s (bands at 38 k-points) to 32 s (bands at 320 k-points) on 16 vCPUs (AMD EPYC), summing to 84 s.", "BoltzTraP2, band interpolation and Boltzmann transport (21 atoms, 3 bands, 201 irreducible k-points): 3 s on 4 vCPUs (Intel Xeon).", "Together these used 24 vCPU-minutes."]}}